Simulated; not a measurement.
{"step": "SiBrCl* → SiCl* + Br*", "face": "C54-TiSi₂(111)", "about": "Part of a network of reactions for the thermal atomic layer deposition of TiSi2 on itself. The slab was cut from the crystal at rev-vdW-DF2's lattice (a = 4.805, b = 8.267, c = 8.541 Å), and is 6.9 Å thick, with its lowest 42% of atoms held and Si outermost. In rev-vdW-DF2 it had the lowest surface energy of 26 endings of 9 low-index faces that aren't polar, each in its smallest cell, at chemical potentials midway between those of the film's equilibria with its two neighbouring solids. In rev-vdW-DF2's tests of this slab with Cl, CO and an adatom, a finer k-mesh than the energies' moved an energy of adsorption by up to 0.01 eV (1.1%), a wider cell (where the site was the same) by 0.006 eV (0.5%), and more held layers by 0.04 eV (3.5%), where the percentages are of those energies' mean size. The film is taken to be this form of the crystal, though it may grow in another, or be amorphous.", "method": "Plane-wave PAW DFT in our DFT code. rev-vdW-DF2 made the structures and vibrations, from starts that learned potentials proposed, and r²SCAN+rVV10, optB88-vdW and RPBE are single points on those structures. optB88-vdW is close kin to rev-vdW-DF2, so their agreement shows little, and RPBE has no dispersion, so it binds large fragments too weakly. A star marks what is adsorbed. Each fragment is alone in its cell on a clean face, where a film that grows is crowded and rough. Energies are electronic, with no zero-point energy unless they say so. The slab is Ti24Si48, with its lowest 30 atoms held, in a cell of 1.36 nm² by 22.5 Å, with a dipole correction. Its k-mesh is 2×2 shifted for structures and 3×3 for energies, which are extrapolated from a Gaussian smearing of 0.2 eV. Each energy had a search for lower electronic states. rev-vdW-DF2's also tested for a magnet, and the other methods have spin only where it found one. Wavenumbers are with the slab held still, so by the reduced mass the stretch of a bond to one of its atoms is too low, by up to about half where that atom is much the lighter. Reactants and products are each at their lowest found, and apart, from runs that aren't among those timed here. Atoms count as bonded within 1.22 times the sum of their covalent radii plus 0.1 Å, and hollows of different stacking aren't told apart.", "search": "The learned potential PET-MAD began 18 scans and 40 guesses with the bonds half made, and refined the lowest, which it also tried at 24 other places. Another learned potential climbed from 32 copies of the lowest tops. DFT tried 2 of the lowest paths, and a lower one may exist. Moves between sites and conformers are taken to be faster than the step. One calculator jumped between all these structures, which is the likely cause of any warning on its trajectory's energy.", "known_errors": ["Against 15 barriers of small molecules on Ru, Rh, Ir and NiAl, derived from measurements (three are those of functionals that match molecular beams, one of them RPBE), the mean absolute error was 0.41 eV (46% of the mean size) in rev-vdW-DF2, 0.50 (55%) in r²SCAN+rVV10, 0.35 (39%) in optB88-vdW and 0.16 (18%) in RPBE. On average rev-vdW-DF2 put the 7 from the gas 0.56 eV (77%) too low, the 5 splittings on the surface 0.29 eV (31%) too low and the 3 recombinations 0.28 eV (22%) too high. In rev-vdW-DF2, 29 differences between them of over 0.2 eV (0.87 on average) were 58% off, and 86% had the right sign. So rev-vdW-DF2 missed our pass mark (0.2 eV and 25%, with differences under 50% off and 85% right in sign). RPBE met it. Trends between faces are barely tested. No measured case had a halogen, a precursor or a large ligand, or was on Mo or a silicide.", "A random 162 steps were searched again on PET-MAD alone, about three times as hard and from another seed. In rev-vdW-DF2 its top was over 0.1 eV lower (about 14% of a typical barrier) in 24, and that much higher in 11. Only 10 of the lower ones were converged saddles that lead to the products, and those were at most 0.5 eV lower.", "As a test of the program alone, VASP made r²SCAN+rVV10 single points on the same structures for 1099 steps of smaller fragments without spin. Its barriers differed from our DFT code's by a mean 0.004 eV (0.6% of their mean size), and by at most 0.03."], "outcome": "The top is a saddle that was converged on DFT's forces, with a negative curvature along its mode. DFT relaxations from its two sides gave the structures before and after it. Those could stop at 0.05 eV/Å, so either may be a shelf and no true minimum. The saddle's mode hardly changes the reacting Si–Br distance, so it's mainly another motion, such as a turn, a slide or an approach to the slab.", "top_above_the_reactants_eV": {"rev-vdW-DF2": 0.43, "r²SCAN+rVV10": 0.55, "optB88-vdW": 0.5, "RPBE": 0.62, "range": "0.19 eV, 36% of their mean size (0.12 eV without RPBE)"}, "reaction_energy_eV": {"rev-vdW-DF2": 0.0, "r²SCAN+rVV10": 0.05, "optB88-vdW": 0.11, "RPBE": 0.1, "range": "0.11 eV, of values near zero (0.11 eV without RPBE)", "signs": "too near zero to tell"}, "rates": {"about": "By transition-state theory, at kT/h over the highest in free energy of the top and the two sides, with no tunnelling, diffusion or count of equivalent paths. Where two fragments meet, a constant is per site, and is to be multiplied by both coverages. The adsorbate's atoms vibrate harmonically on a rigid slab, with imaginary modes and those under 50 cm⁻¹ raised to that, which understates the entropy of what is loosely bound.", "°C": [200, 300, 400], "forward": {"rev-vdW-DF2_zero_point_change_to_the_top_eV": -0.02, "rev-vdW-DF2_prefactor_over_the_top_at_300_°C_per_s": "3.8e+12", "log10_rate_constant_per_s": {"rev-vdW-DF2": [8.1, 8.9, 9.5], "r²SCAN+rVV10": [6.9, 7.9, 8.6], "optB88-vdW": [7.4, 8.4, 9.0], "RPBE": [6.1, 7.3, 8.1], "range": [2.0, 1.6, 1.4], "range_without_RPBE": [1.2, 1.0, 0.9]}}, "backward": {"rev-vdW-DF2_zero_point_change_to_the_top_eV": -0.01, "rev-vdW-DF2_prefactor_over_the_top_at_300_°C_per_s": "3.9e+12", "log10_rate_constant_per_s": {"rev-vdW-DF2": [8.1, 8.9, 9.5], "r²SCAN+rVV10": [7.4, 8.4, 9.0], "optB88-vdW": [8.6, 9.3, 9.8], "RPBE": [7.2, 8.1, 8.8], "range": [1.4, 1.2, 1.0], "range_without_RPBE": [1.2, 0.9, 0.8]}}}, "in_rev-vdW-DF2": {"apart": {"SiBrCl*": "Si to 2 Si and 1 Ti", "Br*": "Br to 1 Si and 1 Ti", "SiCl*": "Si to 3 Si and 2 Ti"}, "along_the_path": {"before": {"eV_against_the_top_on_the_structures_mesh": -0.01, "parting_Si2–Br3_Å": 2.49, "bonded": "Si to 2 Si and 1 Ti; Br to 1 Ti"}, "top": {"eV_against_the_top_on_the_structures_mesh": 0.0, "parting_Si2–Br3_Å": 2.44, "bonded": "Si to 1 Si and 1 Ti; Br to 1 Ti"}, "after": {"eV_against_the_top_on_the_structures_mesh": -0.33, "parting_Si2–Br3_Å": 3.4, "bonded": "Si to 3 Si and 2 Ti; Br to 1 Si and 1 Ti"}}, "at_the_top": {"bonds_to_the_slab_Å": {"Si2–Ti(s)": [2.5], "Si2–Si(s)": [2.56], "Br3–Ti(s)": [2.89]}, "own_bonds_Å": {"Cl1–Si2": 2.1, "Si2–Br3": 2.44}, "bader_charge_e": -0.41, "bader_charges_e": {"Cl1": -0.73, "Si2": 0.88, "Br3": -0.56}, "work_function_eV": {"clean": 4.68, "with_it": 4.83}, "d_band_centre_of_the_bonded_atoms_when_clean_eV": 1.08, "largest_move_of_a_slab_atom_Å": 0.33, "wavenumbers_cm-1": "46 55 58 85 93 118 154 258 488", "structure_Å": "Cl1 0.00 0.00 2.52; Si2 -1.00 -0.61 0.78; Br3 -2.90 -1.74 1.81; Ti(s) -0.81 -0.60 -1.72; Si(s) -2.73 1.13 0.04; Ti(s) -3.81 -1.35 -0.91"}}, "doubts": ["Some of these results are doubtful; see the notes after them."], "notes_on_the_results": {"doubts": ["On a rigid slab the saddle has no imaginary mode, so its lowest one is left out of the rates."]}, "run_times": ["a search for a fragment's poses with the learned potential PET-MAD (75 atoms): 250 s on 16 vCPUs (AMD EPYC).", "a search for a step's saddles with the learned potential PET-MAD (75 atoms): 563 s on 16 vCPUs (AMD EPYC).", "rev-vdW-DF2 search for a saddle and its ends in our DFT code, with the learned potential PET-MAD choosing the steps, 2 runs (75 atoms): 165 to 641 s each on 16 vCPUs (AMD EPYC).", "rev-vdW-DF2 relaxation of a slab in our DFT code (72 atoms): 25 s on 16 vCPUs (AMD EPYC).", "rev-vdW-DF2 single point on a slab in our DFT code, with a search for lower electronic states, 3 runs (72 to 75 atoms): 15 to 257 s each on 16 vCPUs (AMD EPYC).", "r²SCAN+rVV10 single point on a slab in our DFT code, with a search for lower electronic states, 2 runs (72 to 75 atoms): 68 to 114 s each on 16 vCPUs (AMD EPYC).", "optB88-vdW single point on a slab in our DFT code, with a search for lower electronic states, 2 runs (72 to 75 atoms): 23 to 44 s each on 16 vCPUs (AMD EPYC).", "RPBE single point on a slab in our DFT code, with a search for lower electronic states, 2 runs (72 to 75 atoms): 31 to 38 s each on 16 vCPUs (AMD EPYC).", "searches for saddles and their ends with a learned potential, and not DFT (75 atoms): 25 s on one shared H100.", "rev-vdW-DF2 force constants of an adsorbate by finite differences in our DFT code (75 atoms): 219 s on 16 vCPUs (AMD EPYC)."]}